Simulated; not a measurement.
{"title": "First ligand exchange, on GaN(0001), with OH on three in four of the top Ga atoms and H₂O on the rest: Si₂Cl₆ binds at O–H and loses Cl as HCl", "sort": "first ligand exchange", "process": "Steps of this sort occur in a precursor's half-cycle of atomic layer deposition. These molecules and this surface are one of many combinations that were calculated for comparison, and need not be a working process.", "equation": "O–H* + Si₂Cl₆ → O–Si(SiCl₃)Cl₂* + HCl", "notation": "A star marks what is bound to the surface. SiCl₃ is trichlorosilyl.", "surface": "GaN(0001), with OH on three in four of the top Ga atoms and H₂O on the rest", "molecules": ["Si₂Cl₆, hexachlorodisilane (HCDS)", "HCl, hydrogen chloride"], "series": [{"series": "on several surfaces: Si₂Cl₆ binds at X–H and loses Cl as HCl", "what_changes": "the surface", "here": "GaN(0001), with OH on three in four of the top Ga atoms and H₂O on the rest"}], "method": {"slab": "The slab was cut from the bulk crystal, with 4 bilayers, and H on three in four of the back's N atoms, which fills its bands. The lowest 2 bilayers and those H are held. The top's arrangement is the lowest in DFT of several that annealing with the learned potential PET-MAD-S proposed. The cell has r²SCAN+rVV10's own lattice constants. The slab is undoped, so the field of the crystal's spontaneous polarisation isn't screened by carriers. For this record DFT relaxed all but the 57 held atoms of the slab's 132 (Ga₄₈N₄₈H₂₄O₁₂), in a periodic cell of 11.01 by 11.01 Å at 120° (1.05 nm²) that is 30 Å high.", "dft": "Plane-wave PAW DFT in our DFT code, with a cutoff of 540 eV (around which the plane waves fade out), a 2×2 mesh of k-points shifted from Γ by 0.5 and 0.5 of a step, Gaussian smearing of 0.01 eV and a dipole correction. Each gas is one molecule in a box, at the same cutoff. Structures were converged on r²SCAN+rVV10's own forces, to 0.03 eV/Å unless a doubt says otherwise, by our optimiser, in which a learned potential only chooses the next point. Each energy is then a single point with a search for lower electronic states, magnetic ones included. The values in HSE06-D3(BJ), rev-vdW-DF2, RPBE and ωB97M-V are such single points on r²SCAN+rVV10's structures, and not those methods' own minima or saddles. RPBE has no dispersion term, so can put a state that dispersion binds, as it does a large adsorbed molecule, far too high.", "search": "Paths were searched with the potential PET-MAD (PET-MAD-S 1.6, learned from r²SCAN without spin), with D3(BJ) added. From 22 choices of reacting atoms it relaxed 245 poses with the bonds half made, tried to climb from 35 of them to saddles, and drove the bonds from 20 other starts, and found 14 paths, repeats included. The choices were of these sorts: at an OH₂ bonded to one Ga, with that group's own hydrogen; at an OH bonded to one Ga, with that group's own hydrogen; at an OH₂ bonded to one Ga, with the proton of a neighbour, an OH bonded to one Ga; at an OH bonded to one Ga, with the proton of a neighbour, an OH bonded to one Ga; at an OH₂ bonded to one Ga, with the proton of a neighbour, an OH₂ bonded to one Ga. A second learned potential made 185 further searches for saddles and relaxed 200 poses of the adsorbed gas. 6 of the lowest paths were then tried in DFT. The record gives one that runs downhill from the gas if there is one, and otherwise the lowest, preferring those without side reactions. Each saddle has a negative curvature in DFT, and was followed down on both sides. A lower path, or another reaction altogether, may exist. Any barrier between the gas and the path's start wasn't searched for in DFT.", "zero_point_terms": "They are harmonic, from the vibrations of 22 atoms at and around the reacting bonds, with all the others held. Each is for r²SCAN+rVV10's own states, and needn't suit a method whose value is between others.", "warnings": "The optimiser's points go through the program's interface for dynamics, which can warn of a trajectory's energy whenever the search jumps to an unrelated structure. A real change of electronic state at a given structure shows against its single point, and is then listed as a doubt."}, "known_errors": ["This sort of step missed our check against measurements. Against 4 measured apparent activation energies, of silanes with silica's OH and of water with Al–CH₃, with zero-point terms added, r²SCAN+rVV10 was off by 0.27 eV on average (31% of their mean size), and too low in 2. On the same structures the error was 0.26 eV (30%) in HSE06-D3(BJ), 0.28 eV (33%) in rev-vdW-DF2, 0.48 eV (56%) in RPBE. Of 5 differences over 0.3 eV between those cases, r²SCAN+rVV10 had the right sign in 3, and was off by 0.45 eV (55%) on average. One reference was measured in supercritical CO₂, and one is our slope through two measured rates. No barrier of a metal precursor, or on a nitride, was checked. As a rough test of energies, one molecule's ligand exchanges in r²SCAN+rVV10 released this share of a whole cycle's measured heat, which includes the film's condensation: 72% for Al₂O₃.", "In 97 random steps of this kind, searched with one potential, a second search with twice the tries found a path more than 0.1 eV lower, or one with no barrier, in 16, where barriers averaged 0.9 eV. Three slower ones hadn't ended, and neither search can find a mechanism that wasn't among its routes.", "On our structures, mostly of non-metals, VASP's single points repeated 133 of r²SCAN+rVV10's barriers to 0.008 eV on average (1% of their mean size), and 159 reaction energies to 0.012 eV (1%). A finer k-mesh moved such values by under 0.01 eV on average (under 1%), and by 0.17 eV at most.", "Energies are electronic ones, extrapolated to no smearing, with no zero-point, thermal or entropy terms and no spin–orbit coupling. They hold for this slab and coverage, and the slab's size wasn't varied for this case."], "doubts": ["Some of these results are doubtful; see the notes after them."], "reacting_bonds": {"site_and_mechanism": "at an OH bonded to one Ga, with the proton of a neighbour, an OH bonded to one Ga", "bonds_to_form": ["H110–Cl139", "Si133–O117"], "bonds_to_break": ["O109–H110", "Si133–Cl139"], "pairs_that_the_search_drew_together": ["H118–O109"], "bonds_free_to_break_or_stay": ["O117–H118"]}, "outcome": "One saddle was found on the path. After that the atoms had to be dragged into the product's bonding, and fell out of it when they were let go, so the path's end is no minimum. The path's largest rise is from intermediate 1 to the products apart.", "values": [{"quantity": "barrier", "definition": "The energy of the saddle less that of the adsorbed complex. The path itself starts 0.27 eV above the latter, and no barrier between those two was calculated.", "eV": {"r²SCAN+rVV10": 0.7, "HSE06-D3(BJ)": 0.75, "rev-vdW-DF2": 0.63, "RPBE": 0.07, "ωB97M-V": 0.57}, "agreement": "The slab's 4 methods with dispersion span 0.18 eV, or 26% of r²SCAN+rVV10's value.", "zero_point_term_to_add_eV": {"r²SCAN+rVV10": 0.01}}, {"quantity": "saddle's energy from the gas", "definition": "The energy of the saddle less that of the reactants apart. It's negative where the saddle lies below the gas's level.", "eV": {"r²SCAN+rVV10": 0.05, "HSE06-D3(BJ)": -0.07, "rev-vdW-DF2": 0.17, "RPBE": 1.39, "ωB97M-V": 0.07}, "agreement": "The slab's 4 methods with dispersion disagree on the sign, and span 0.24 eV. RPBE, without dispersion, has the same sign as r²SCAN+rVV10.", "zero_point_term_to_add_eV": {"r²SCAN+rVV10": -0.01}}, {"quantity": "largest rise", "definition": "Each method's own largest rise from one state to a later one, between the reactants and the products, among the states that it calculated. In r²SCAN+rVV10 it's from intermediate 1 to the products apart.", "eV": {"r²SCAN+rVV10": 0.82, "HSE06-D3(BJ)": 0.84, "rev-vdW-DF2": 0.75, "RPBE": 1.39, "ωB97M-V": 0.58}, "agreement": "The slab's 4 methods with dispersion span 0.26 eV, or 32% of r²SCAN+rVV10's value.", "zero_point_term_to_add_eV": {"r²SCAN+rVV10": -0.11}}, {"quantity": "adsorption energy", "definition": "The energy of the adsorbed complex less that of the reactants apart. It's negative where the gas binds. The value includes a change of the surface's own, in which O113–H114, O113–H119 and O120–H130 parted. Only places near the reacting sites were searched.", "eV": {"r²SCAN+rVV10": -0.65, "HSE06-D3(BJ)": -0.82, "rev-vdW-DF2": -0.46, "RPBE": 1.32, "ωB97M-V": -0.5}, "agreement": "The slab's 4 methods with dispersion agree on the sign, and span 0.36 eV, or 55% of r²SCAN+rVV10's value. RPBE, without dispersion, has the opposite sign to r²SCAN+rVV10.", "zero_point_term_to_add_eV": {"r²SCAN+rVV10": -0.01}}, {"quantity": "reaction energy", "definition": "The energy of the products apart less that of the reactants apart. It's negative where the step releases energy. The surface after was relaxed from this path's end, and may not be in its lowest form.", "eV": {"r²SCAN+rVV10": -0.64, "HSE06-D3(BJ)": -0.77, "rev-vdW-DF2": -0.48, "RPBE": 0.61, "ωB97M-V": -0.75}, "agreement": "The slab's 4 methods with dispersion agree on the sign, and span 0.29 eV, or 45% of r²SCAN+rVV10's value. RPBE, without dispersion, has the opposite sign to r²SCAN+rVV10.", "zero_point_term_to_add_eV": {"r²SCAN+rVV10": -0.14}}], "rate_constants": {"about": "log₁₀ of rates in s⁻¹ over one saddle at one site, by harmonic transition-state theory. Each takes its method's energies, and r²SCAN+rVV10's quantum vibrations of the atoms that the zero-point terms cover, with those under 50 cm⁻¹ raised to that. The spread is that of the methods with dispersion. It isn't the whole error, since tunnelling, other paths, anharmonic motion and the other atoms' entropy are left out. None is given where a barrier is too low for the theory, or from a molecule that the method binds by under 3kT. They haven't been checked against measurements, and aren't rates of growth or etching.", "tables": [{"of": "From the gas over the saddle. It's for a free site and an ideal gas at 1 Torr, and holds while adsorbed molecules mostly desorb again. None is given where they would mostly fill the site.", "rates": [{"celsius": 100, "log10_per_second": {"r²SCAN+rVV10": -2.1, "HSE06-D3(BJ)": -0.4, "rev-vdW-DF2": -3.6, "RPBE": -20.1, "ωB97M-V": -2.3}, "spread_in_decades": 3.2}, {"celsius": 200, "log10_per_second": {"r²SCAN+rVV10": -1.8, "HSE06-D3(BJ)": -0.5, "rev-vdW-DF2": -3.0, "RPBE": -16.0, "ωB97M-V": -2.0}, "spread_in_decades": 2.5}, {"celsius": 300, "log10_per_second": {"r²SCAN+rVV10": -1.6, "HSE06-D3(BJ)": -0.5, "rev-vdW-DF2": -2.6, "RPBE": -13.3, "ωB97M-V": -1.7}, "spread_in_decades": 2.1}, {"celsius": 400, "log10_per_second": {"r²SCAN+rVV10": -1.4, "HSE06-D3(BJ)": -0.5, "rev-vdW-DF2": -2.3, "RPBE": -11.4, "ωB97M-V": -1.5}, "spread_in_decades": 1.8}]}, {"of": "From the adsorbed complex over the saddle. The molecule can desorb instead, so this doesn't rank gases by how readily they react. Another stretch of the step rises by more than this barrier, so the whole step can be slower.", "rates": [{"celsius": 100, "log10_per_second": {"r²SCAN+rVV10": 3.5, "HSE06-D3(BJ)": 2.8, "rev-vdW-DF2": 4.5, "RPBE": null, "ωB97M-V": 5.2}, "spread_in_decades": 2.4}, {"celsius": 200, "log10_per_second": {"r²SCAN+rVV10": 5.6, "HSE06-D3(BJ)": 5.1, "rev-vdW-DF2": 6.4, "RPBE": null, "ωB97M-V": 7.0}, "spread_in_decades": 1.9}, {"celsius": 300, "log10_per_second": {"r²SCAN+rVV10": 7.0, "HSE06-D3(BJ)": 6.6, "rev-vdW-DF2": 7.6, "RPBE": null, "ωB97M-V": 8.1}, "spread_in_decades": 1.5}, {"celsius": 400, "log10_per_second": {"r²SCAN+rVV10": 8.0, "HSE06-D3(BJ)": 7.6, "rev-vdW-DF2": 8.5, "RPBE": null, "ωB97M-V": 8.9}, "spread_in_decades": 1.3}]}]}, "notes": ["Where two minima follow each other on the path, the saddle between them wasn't located. They can differ in conformation or in bonding.", "A separate search over sites and conformers found no product of this equation alone that lies more than 0.05 eV below this path's."], "states": {"about": "All of these are r²SCAN+rVV10's, unless a key names another method. An atom's number is its place in the cell, and a bonded neighbour is any atom within about 1.3 times the sum of the covalent radii, which at a saddle can be a mere contact. Energies count from the surface before the step, with any arriving gas far away. An imaginary wavenumber is from DFT's curvature along a direction that the optimiser's model gave, so its size is a lower limit. Stiff vibrations are the harmonic ones above 1300 cm⁻¹, of the atoms around the reacting bonds alone. A slab's gap and edges are those of the whole thin slab at its k-points, surface states and underside included, so they aren't the material's own. Those points omit Γ, so they can overstate even the slab's gap, and serve only to compare states. Where a molecule has no bound empty level, its LUMO is a state of its box. The dipole is the whole cell's, and is positive where its positive end is on top.", "in_order": [{"state": "the surface before the step", "is": "a minimum", "lengths_Å": {"O109–H110": 0.97, "H118–O109": 2.17, "O117–H118": 0.97}, "stiff_vibrations_per_cm": [1588, 2689, 2866, 3314, 3674, 3718], "bonded_neighbours_Å": {"O109": "H110 0.97, Ga86 1.83", "H110": "O109 0.97", "O117": "H118 0.97, Ga90 1.85", "H118": "O117 0.97"}, "bader_charges_e": {"O109": -1.27, "H110": 0.59, "O117": -1.26, "H118": 0.6}, "gap_eV": {"r²SCAN+rVV10": 3.03, "HSE06-D3(BJ)": 3.76}, "band_edges_from_the_vacuum_eV": {"r²SCAN+rVV10": {"highest_filled": -6.6, "lowest_empty": -3.56}, "HSE06-D3(BJ)": {"highest_filled": -7.2, "lowest_empty": -3.44}}, "dipole_e_Å": -1.27}, {"state": "the arriving gas", "is": "a molecule of Si₂Cl₆", "lengths_Å": {"Si133–Cl139": 2.03}, "bonded_neighbours_Å": {"Si133": "Cl140 2.03, Cl138 2.03, Cl139 2.03, Si135 2.33", "Cl139": "Si133 2.03"}, "bader_charges_e": {"Si133": 2.27, "Cl139": -0.76}, "homo_lumo_gap_eV": {"r²SCAN+rVV10": 6.07, "HSE06-D3(BJ)": 6.81}}, {"state": "the adsorbed complex", "is": "a minimum off the path, the lowest that was found with the gas whole, which may lie at another site", "energy_eV": -0.65, "lengths_Å": {"Si133–Cl139": 2.3, "Si133–O113": 1.61, "Cl139–H114": 1.85}, "stiff_vibrations_per_cm": [1341, 1577, 2301, 2464, 2795, 3456, 3715], "bonded_neighbours_Å": {"O113": "Si133 1.61, Ga88 1.83", "H114": "O111 1.01", "Si133": "O113 1.61, Cl140 2.11, Cl139 2.30, Cl138 2.38, Si135 2.37", "Cl139": "Si133 2.30"}, "bader_charges_e": {"O113": -1.54, "H114": 0.64, "Si133": 2.44, "Cl139": -0.71, "sum over the atoms from the gas": 0.1}, "gap_eV": {"r²SCAN+rVV10": 2.35, "HSE06-D3(BJ)": 2.94}, "dipole_e_Å": -2.11, "other_bonds_since_the_reactants": "O111–H114, O113–Si133, O117–H119 and O129–H130 formed, and O113–H114, O113–H119 and O120–H130 parted"}, {"state": "the path's start", "is": "a minimum", "energy_eV": -0.37, "lengths_Å": {"H110–Cl139": 3.69, "Si133–O117": 3.46, "O109–H110": 0.97, "Si133–Cl139": 2.04, "H118–O109": 2.09, "O117–H118": 0.97}, "other_bonds_since_the_reactants": "H119–O131 formed, and O113–H119 parted"}, {"state": "the saddle", "is": "a saddle", "energy_eV": 0.05, "lengths_Å": {"H110–Cl139": 3.23, "Si133–O117": 2.26, "O109–H110": 0.97, "Si133–Cl139": 2.08, "H118–O109": 1.69, "O117–H118": 0.99}, "angles_deg": {"O109–H110–Cl139": 76, "Si133–Cl139–H110": 107, "Cl139–Si133–O117": 85, "H118–O117–Si133": 96}, "imaginary_wavenumber_per_cm": 73, "stiff_vibrations_per_cm": [1347, 1362, 1406, 2454, 2710, 3215, 3706, 3797], "bonded_neighbours_Å": {"O109": "H110 0.97, Ga86 1.82", "H110": "O109 0.97", "O117": "H118 0.99, Ga90 1.91, Si133 2.26", "H118": "O117 0.99", "Si133": "Cl138 2.06, Cl140 2.07, Cl139 2.08, O117 2.26, Si135 2.35", "Cl139": "Si133 2.08"}, "bader_charges_e": {"O109": -1.28, "H110": 0.6, "O117": -1.32, "H118": 0.63, "Si133": 2.46, "Cl139": -0.75}, "gap_eV": {"r²SCAN+rVV10": 2.68, "HSE06-D3(BJ)": 3.3}, "dipole_e_Å": -1.89, "other_bonds_since_the_reactants": "H119–O131 formed, and O113–H119 parted"}, {"state": "intermediate 1", "is": "a minimum", "energy_eV": -1.46, "lengths_Å": {"H110–Cl139": 3.1, "Si133–O117": 1.59, "O109–H110": 1.05, "Si133–Cl139": 3.95, "H118–O109": 1.03, "O117–H118": 3.49}, "stiff_vibrations_per_cm": [1364, 1422, 1636, 2183, 2420, 2567, 2617, 3727], "bonded_neighbours_Å": {"O109": "H118 1.03, H110 1.05, Ga86 1.89", "H110": "O109 1.05", "O117": "Si133 1.59, Ga90 1.84", "H118": "O109 1.03", "Si133": "O117 1.59, Cl140 2.06, Cl138 2.07, Si135 2.37", "Cl139": "none"}, "bader_charges_e": {"O109": -1.29, "H110": 0.65, "O117": -1.55, "H118": 0.62, "Si133": 2.46, "Cl139": -0.71}, "gap_eV": {"r²SCAN+rVV10": 2.63, "HSE06-D3(BJ)": 3.32}, "dipole_e_Å": -2.0, "other_bonds_since_the_reactants": "H119–O131 formed, and O113–H119 parted"}, {"state": "the path's end", "is": "no minimum, but the point to which the atoms were dragged", "energy_eV": -0.77, "lengths_Å": {"H110–Cl139": 1.28, "Si133–O117": 1.58, "O109–H110": 4.08, "Si133–Cl139": 5.39, "H118–O109": 0.97, "O117–H118": 3.05}, "other_bonds_since_the_reactants": "H119–O131 formed, and O113–H119 parted"}, {"state": "the surface after the step", "is": "a minimum", "lengths_Å": {"Si133–O117": 1.58, "H118–O109": 0.97, "O117–H118": 3.07}, "stiff_vibrations_per_cm": [1401, 2588, 2993, 3736, 3771], "bonded_neighbours_Å": {"O109": "H118 0.97, Ga86 1.83", "O117": "Si133 1.58, Ga90 1.84", "H118": "O109 0.97", "Si133": "O117 1.58, Cl138 2.08, Cl140 2.08, Si135 2.35"}, "bader_charges_e": {"O109": -1.28, "O117": -1.55, "H118": 0.59, "Si133": 2.42}, "gap_eV": {"r²SCAN+rVV10": 3.03, "HSE06-D3(BJ)": 3.76}, "band_edges_from_the_vacuum_eV": {"r²SCAN+rVV10": {"highest_filled": -7.32, "lowest_empty": -4.29}, "HSE06-D3(BJ)": {"highest_filled": -7.95, "lowest_empty": -4.19}}, "dipole_e_Å": -1.69, "other_bonds_since_the_reactants": "H119–O131 formed, and O113–H119 parted"}, {"state": "the leaving gas", "is": "a molecule of HCl", "lengths_Å": {"H110–Cl139": 1.28}, "stiff_vibrations_per_cm": [2970], "bonded_neighbours_Å": {"H110": "Cl139 1.28", "Cl139": "H110 1.28"}, "bader_charges_e": {"H110": 0.29, "Cl139": -0.29}, "homo_lumo_gap_eV": {"r²SCAN+rVV10": 7.77, "HSE06-D3(BJ)": 8.29}}]}, "structures": {"about": "Positions in Å of the reacting groups and the atoms that hold them, with the vacuum along +z. The slab is periodic in its plane, so two bonded atoms may be printed a cell apart. The minima and saddles are r²SCAN+rVV10's.", "the path's start": "Ga86 -0.92 7.94 15.40; Ga90 -0.91 11.10 15.44; O109 -0.74 8.07 17.22; H110 -0.86 7.19 17.62; O117 -0.77 11.05 17.25; H118 -0.83 10.13 17.55; Si133 -0.76 11.36 20.70; Cl134 -1.75 13.22 23.58; Si135 -0.78 11.51 23.02; Cl136 -1.76 9.90 23.79; Cl137 1.13 11.55 23.72; Cl138 0.25 12.97 19.97; Cl139 0.18 9.64 20.18; Cl140 -2.69 11.35 20.05", "the saddle": "Ga86 -0.95 7.92 15.35; Ga90 -0.92 11.08 15.53; O109 -1.11 8.03 17.16; H110 -0.99 7.16 17.59; O117 -0.88 10.68 17.40; H118 -1.00 9.70 17.42; Si133 -0.80 10.97 19.64; Cl134 -1.78 12.95 22.50; Si135 -0.68 11.30 21.96; Cl136 -1.41 9.69 22.98; Cl137 1.26 11.61 22.55; Cl138 0.02 12.80 19.15; Cl139 0.38 9.26 19.63; Cl140 -2.85 10.72 19.59", "the surface after the step": "Ga86 -0.90 7.94 15.41; Ga90 -0.91 11.14 15.44; O109 -0.59 7.74 17.20; O117 -0.82 11.28 17.26; H118 -1.14 8.28 17.80; Si133 -0.82 11.43 18.83; Cl134 1.57 13.95 20.00; Si135 1.05 11.98 20.15; Cl136 0.36 11.71 22.06; Cl137 2.71 10.81 19.97; Cl138 -2.13 12.87 19.56; Cl140 -1.52 9.65 19.66"}, "notes_on_the_results": {"doubts": ["By the adsorbed complex, O113–H114, O113–H119 and O120–H130 parted too. The equation doesn't show that, and the energies include it."]}, "run_times": ["search for the step's paths with the learned potential PET-MAD and D3(BJ) (140 atoms): 9,723 s on 16 vCPUs (AMD EPYC).", "first guesses at the step's saddles with the learned potential PET-MAD and D3(BJ) (140 atoms): 469 s on 16 vCPUs (AMD EPYC).", "searches for saddles and their ends with a learned potential, and not DFT, 3 runs (140 atoms): 41 to 791 s each on one shared H100.", "turning groups about their bonds, with no energies: 4 s on 4 vCPUs (Intel Xeon).", "relaxations with a learned potential, and not DFT, 2 runs (138 to 140 atoms): 20 to 33 s each on one shared H100.", "checks of the proposed structures with the learned potential PET-MAD and D3(BJ), 2 runs (140 atoms): 47 to 283 s each on 8 vCPUs (AMD EPYC).", "r²SCAN+rVV10 relaxation in our DFT code, with the learned potential PET-MAD choosing the steps, 10 runs (132 to 140 atoms): 75 to 247 s each on 16 vCPUs (AMD EPYC, Intel Xeon).", "r²SCAN+rVV10 single point in our DFT code, with a search for lower electronic states, 14 runs (132 to 140 atoms): 163 to 599 s each on 16 vCPUs (AMD EPYC, AMD EPYC 9755, Intel Xeon, Intel Xeon 6975P-C).", "r²SCAN+rVV10 relaxation of a molecule in our DFT code, with the learned potential PET-MAD choosing the steps, 2 runs (2 to 8 atoms): 17 to 18 s each on 8 vCPUs (AMD EPYC).", "r²SCAN+rVV10 single point of a molecule in our DFT code, with a search for lower electronic states, 2 runs (2 to 8 atoms): 24 to 25 s each on 8 vCPUs (AMD EPYC, AMD EPYC 9755).", "r²SCAN+rVV10 search for saddles and their ends in our DFT code, with the learned potential PET-MAD choosing the steps (140 atoms): 6,213 s on 16 vCPUs (AMD EPYC).", "search for the lowest product with the learned potential PET-MAD and D3(BJ) (140 atoms): 824 s on 16 vCPUs (AMD EPYC).", "relaxations with the learned potential PET-MAD and D3(BJ) (138 atoms): 294 s on 16 vCPUs (AMD EPYC).", "rev-vdW-DF2 single point of a molecule in our DFT code, with a search for lower electronic states, 2 runs (2 to 8 atoms): 14 to 36 s each on 8 vCPUs (AMD EPYC 9755, Intel Xeon).", "RPBE single point of a molecule in our DFT code, with a search for lower electronic states, 2 runs (2 to 8 atoms): 7 to 17 s each on 8 vCPUs (AMD EPYC 9755, Intel Xeon).", "HSE06-D3(BJ) single point of a molecule in our DFT code, with a search for lower electronic states (8 atoms): 10 s on one H200.", "ωB97M-V single point of a molecule in our DFT code, with a search for lower electronic states (8 atoms): 16 s on one H200.", "HSE06-D3(BJ) single point of a molecule in our DFT code, with a search for lower electronic states (2 atoms): 10 s on 8 vCPUs (AMD EPYC 9755).", "ωB97M-V single point of a molecule in our DFT code, with a search for lower electronic states (2 atoms): 41 s on 8 vCPUs (AMD EPYC 9755).", "rev-vdW-DF2 single point in our DFT code, with a search for lower electronic states (132 atoms): 136 s on 16 vCPUs (AMD EPYC).", "RPBE single point in our DFT code, with a search for lower electronic states (132 atoms): 112 s on 16 vCPUs (AMD EPYC).", "HSE06-D3(BJ) single point in our DFT code, with a search for lower electronic states (132 atoms): 24 s on one H200.", "ωB97M-V single point in our DFT code, with a search for lower electronic states (132 atoms): 68 s on one H200.", "rev-vdW-DF2 single points on 4 structures in our DFT code, with a search for lower electronic states (140 atoms): 723 s on 16 vCPUs (AMD EPYC 9755).", "RPBE single points on 4 structures in our DFT code, with a search for lower electronic states (140 atoms): 971 s on 16 vCPUs (Intel Xeon).", "HSE06-D3(BJ) single points on 4 structures in our DFT code, with a search for lower electronic states (140 atoms): 113 s on one H100.", "ωB97M-V single points on 4 structures in our DFT code, with a search for lower electronic states (140 atoms): 269 s on one H100.", "r²SCAN+rVV10 force constants by finite differences in our DFT code, 5 runs (132 to 140 atoms): 1,807 to 3,989 s each on 16 vCPUs (AMD EPYC, Intel Xeon).", "r²SCAN+rVV10 force constants by finite differences in our DFT code, 2 runs (2 to 8 atoms): 52 to 246 s each on 8 vCPUs (Intel Xeon)."]}